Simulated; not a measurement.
{"series": "Hf0.5Zr0.5O2 with n Ge on cation sites, in a cell of 32 formula units, stress-free", "what_changes": "the number n", "about": "These values are gathered from the members' own records, and the series may have further members that aren't given here. A pair of members is compared in the methods that have both. The methods disagree on it if two put it in opposite orders, each by more than any stated margin, and it's otherwise too close to tell if one is within that margin. Signs are counted likewise. A percentage is null where the mean size is within the margin. Agreement between methods doesn't show that they're right.", "quantities": [{"quantity": "the monoclinic (P2₁/c) phase's energy over the polar phase's, in meV per formula unit", "methods_and_checks": ["DFT, from structures that the learned potential PET-MAD proposed. Each semilocal functional has its own relaxations, and any other method is a single point on those of r²SCAN+rVV10. The nearest checks against measurements follow, for r²SCAN+rVV10. The tetragonal phase's energy over the monoclinic's at 0 K, against the heats of that change in hot HfO2 and ZrO2: 28% too high on 2 values (mark 30%); the change is 98% off. This missed our marks. Whether the dopants with which one lab found a high remanent polarisation (Y, La, Sr, Ba, Nd, Sm and Er) favour polar over monoclinic HfO2, at 6.25%, more than those with a low one (Al, Ga, In, Mg, Co and Ni): 42 of 42 pairs go the right way. This met our marks. The order within either group wasn't tested. Which way HfO2's phases move with more Y, Sr, Ba, Mg or Ce, against experiment: 5 of 6 go the right way. This met our marks. The wrong one is Mg's."], "members": [{"member": "n = 0 (Hf16Zr16O64)", "r²SCAN+rVV10": -38.9, "r²SCAN": -55.7, "PBEsol": -56.4, "LDA": -44.2, "HSE06": -65.6}, {"member": "n = 1 (Zr16Hf15GeO64)", "r²SCAN+rVV10": -35.4, "r²SCAN": -51.8, "PBEsol": -53.1, "LDA": -41.5, "HSE06": -63.0}, {"member": "n = 2 (Hf15Zr15Ge2O64)", "r²SCAN+rVV10": -33.6, "r²SCAN": -48.3, "PBEsol": -50.5, "LDA": -40.2, "HSE06": -60.1}, {"member": "n = 3 (Zr15Hf14Ge3O64)", "r²SCAN+rVV10": -28.8, "r²SCAN": -42.8, "PBEsol": -44.2, "LDA": -33.0, "HSE06": -55.2}, {"member": "n = 6 (Hf13Zr13Ge6O64)", "note": "The polar phase isn't kept in r²SCAN. Its own record lists a doubt. The cell that is listed as the polar phase is strongly distorted, and lies 26% of the way to the monoclinic phase. The cell that is listed as the monoclinic phase is strongly distorted, and lies 27% of the way to the polar phase.", "PBEsol": -43.5, "LDA": -36.0, "HSE06": -54.4}, {"member": "n = 8 (Hf12Zr12Ge8O64)", "note": "No value, as the polar phase relaxed to a structure nearer to the tetragonal phase."}, {"member": "n = 12 (Ge12Hf10Zr10O64)", "note": "No value, as the polar phase relaxed to a structure nearer to the Pbcn phase."}]}, {"quantity": "the tetragonal (P4₂/nmc) phase's energy over the polar phase's, in meV per formula unit", "methods_and_checks": ["DFT, from structures that the learned potential PET-MAD proposed. Each semilocal functional has its own relaxations, and any other method is a single point on those of r²SCAN+rVV10. The nearest checks against measurements follow, for r²SCAN+rVV10. The tetragonal phase's energy over the monoclinic's at 0 K, against the heats of that change in hot HfO2 and ZrO2: 28% too high on 2 values (mark 30%); the change is 98% off. This missed our marks. Whether the dopants with which one lab found a high remanent polarisation (Y, La, Sr, Ba, Nd, Sm and Er) favour polar over monoclinic HfO2, at 6.25%, more than those with a low one (Al, Ga, In, Mg, Co and Ni): 42 of 42 pairs go the right way. This met our marks. The order within either group wasn't tested. Which way HfO2's phases move with more Y, Sr, Ba, Mg or Ce, against experiment: 5 of 6 go the right way. This met our marks. The wrong one is Mg's."], "members": [{"member": "n = 0 (Hf16Zr16O64)", "r²SCAN+rVV10": 53.9, "r²SCAN": 56.4, "PBEsol": 50.5, "LDA": 39.2, "HSE06": 54.2}, {"member": "n = 1 (Zr16Hf15GeO64)", "r²SCAN+rVV10": 21.8, "r²SCAN": 24.9, "PBEsol": 22.0, "LDA": 8.9, "HSE06": 22.5}, {"member": "n = 2 (Hf15Zr15Ge2O64)", "r²SCAN+rVV10": 2.6, "r²SCAN": 5.5, "PBEsol": 5.3, "LDA": -6.4, "HSE06": 2.7}, {"member": "n = 3 (Zr15Hf14Ge3O64)", "r²SCAN+rVV10": -17.8, "r²SCAN": -15.6, "PBEsol": -12.4, "LDA": -26.8, "HSE06": -18.9}, {"member": "n = 6 (Hf13Zr13Ge6O64)", "note": "The polar phase isn't kept in r²SCAN. Its own record lists a doubt. The cell that is listed as the polar phase is strongly distorted, and lies 26% of the way to the monoclinic phase. The cell that is listed as tetragonal is so only on average. It has distorted with the cell's own period, and only 50% of the Hf and Zr that could have eight bonds keep them. An undistorted tetragonal phase would lie higher.", "PBEsol": -32.8, "LDA": -40.4, "HSE06": -35.4}, {"member": "n = 8 (Hf12Zr12Ge8O64)", "note": "No value, as the polar phase relaxed to a structure nearer to the tetragonal phase."}, {"member": "n = 12 (Ge12Hf10Zr10O64)", "note": "No value, as the polar phase relaxed to a structure nearer to the Pbcn phase."}]}, {"quantity": "the polar phase's gap, in eV", "methods_and_checks": ["DFT, from structures that the learned potential PET-MAD proposed. Each semilocal functional has its own relaxations, and any other method is a single point on those of r²SCAN+rVV10. The gap counts a defect's level. The nearest checks against measurements follow. The HSE06 gap, against a film of Hf0.5Zr0.5O2: 6% too high on 1 value (mark 10%). This met our marks."], "members": [{"member": "n = 0 (Hf16Zr16O64)", "r²SCAN+rVV10": 4.58, "r²SCAN": 4.58, "PBEsol": 4.03, "LDA": 4.05, "HSE06": 5.72}, {"member": "n = 1 (Zr16Hf15GeO64)", "r²SCAN+rVV10": 4.4, "r²SCAN": 4.42, "PBEsol": 3.74, "LDA": 3.76, "HSE06": 5.54}, {"member": "n = 2 (Hf15Zr15Ge2O64)", "r²SCAN+rVV10": 4.4, "r²SCAN": 4.43, "PBEsol": 3.73, "LDA": 3.73, "HSE06": 5.55}, {"member": "n = 3 (Zr15Hf14Ge3O64)", "r²SCAN+rVV10": 4.48, "r²SCAN": 4.52, "PBEsol": 3.83, "LDA": 3.83, "HSE06": 5.63}, {"member": "n = 6 (Hf13Zr13Ge6O64)", "note": "The polar phase isn't kept in r²SCAN. Its own record lists a doubt. The cell that is listed as the polar phase is strongly distorted, and lies 26% of the way to the monoclinic phase.", "r²SCAN+rVV10": 4.03, "PBEsol": 3.58, "LDA": 3.35, "HSE06": 5.18}, {"member": "n = 8 (Hf12Zr12Ge8O64)", "note": "No value, as the polar phase relaxed to a structure nearer to the tetragonal phase."}, {"member": "n = 12 (Ge12Hf10Zr10O64)", "note": "No value, as the polar phase relaxed to a structure nearer to the Pbcn phase."}], "agreement": {"margin": 0.03, "all methods": {"on_each_member's_sign": {"agree": 5, "disagree": 0}, "on_each_pair's_order": {"agree": 9, "disagree": 0, "too_close_to_tell": 1}}, "PBEsol against r²SCAN+rVV10": {"on_each_member's_sign": {"agree": 5, "disagree": 0}, "on_each_pair's_order": {"agree": 9, "disagree": 0, "too_close_to_tell": 1}, "mean_difference": -0.596, "mean_absolute_difference_as_percent_of_the_mean_size": 13.6, "mean_absolute_difference_in_changes_between_members_as_percent_of_their_mean_size": 46.6}, "LDA against r²SCAN+rVV10": {"on_each_member's_sign": {"agree": 5, "disagree": 0}, "on_each_pair's_order": {"agree": 9, "disagree": 0, "too_close_to_tell": 1}, "mean_difference": -0.634, "mean_absolute_difference_as_percent_of_the_mean_size": 14.5, "mean_absolute_difference_in_changes_between_members_as_percent_of_their_mean_size": 28.0}, "HSE06 against r²SCAN+rVV10": {"on_each_member's_sign": {"agree": 5, "disagree": 0}, "on_each_pair's_order": {"agree": 9, "disagree": 0, "too_close_to_tell": 1}, "mean_difference": 1.15, "mean_absolute_difference_as_percent_of_the_mean_size": 26.2, "mean_absolute_difference_in_changes_between_members_as_percent_of_their_mean_size": 2.5}, "r²SCAN against r²SCAN+rVV10": {"on_each_member's_sign": {"agree": 4, "disagree": 0}, "on_each_pair's_order": {"agree": 5, "disagree": 0, "too_close_to_tell": 1}, "mean_difference": 0.0225, "mean_absolute_difference_as_percent_of_the_mean_size": 0.5, "mean_absolute_difference_in_changes_between_members_as_percent_of_their_mean_size": 21.0}}}, {"quantity": "the barrier to uniform reversal by the tetragonal structure, in meV per formula unit", "methods_and_checks": ["DFT, from structures that the learned potential PET-MAD proposed. Each semilocal functional has its own relaxations, and any other method is a single point on those of r²SCAN+rVV10. A barrier is its top over the starting state, so it leaves out the larger climb from any lower structure on the way. Barriers have no measured values. The nearest checks against measurements follow, for r²SCAN+rVV10. The steepest slope of a uniform reversal's energy against its polarisation, on the route where it's least, against the coercive fields along c of (111) HfO2 films with Ce, Y or Zr: 7.7 times as large on 5 values (mark 50%). This missed our marks. Films switch by nuclei and moving walls."], "members": [{"member": "n = 0 (Hf16Zr16O64)", "r²SCAN+rVV10": 62.2, "r²SCAN": 61.1, "PBEsol": 59.2, "LDA": 56.9, "HSE06": 59.4}, {"member": "n = 1 (Zr16Hf15GeO64)", "r²SCAN+rVV10": 37.5, "r²SCAN": 35.7, "PBEsol": 37.7, "LDA": 37.1, "HSE06": 33.5}, {"member": "n = 2 (Hf15Zr15Ge2O64)", "r²SCAN+rVV10": 29.9, "r²SCAN": 27.7, "PBEsol": 30.7, "LDA": 32.1, "HSE06": 24.7}, {"member": "n = 3 (Zr15Hf14Ge3O64)", "r²SCAN+rVV10": 22.8, "r²SCAN": 21.0, "PBEsol": 23.8, "LDA": 28.6, "HSE06": 18.1}, {"member": "n = 6 (Hf13Zr13Ge6O64)", "note": "No value, as the reversed state relaxed to a structure nearer to the tetragonal phase."}, {"member": "n = 8 (Hf12Zr12Ge8O64)", "note": "No value, as the polar phase relaxed to a structure nearer to the tetragonal phase."}, {"member": "n = 12 (Ge12Hf10Zr10O64)", "note": "No value, as the polar phase relaxed to a structure nearer to the Pbcn phase."}], "agreement": {"margin": 2.0, "all methods": {"on_each_member's_sign": {"agree": 4, "disagree": 0}, "on_each_pair's_order": {"agree": 6, "disagree": 0}}, "r²SCAN against r²SCAN+rVV10": {"on_each_member's_sign": {"agree": 4, "disagree": 0}, "on_each_pair's_order": {"agree": 6, "disagree": 0}, "mean_difference": -1.72, "mean_absolute_difference_as_percent_of_the_mean_size": 4.5, "mean_absolute_difference_in_changes_between_members_as_percent_of_their_mean_size": 2.6}, "PBEsol against r²SCAN+rVV10": {"on_each_member's_sign": {"agree": 4, "disagree": 0}, "on_each_pair's_order": {"agree": 6, "disagree": 0}, "mean_difference": -0.25, "mean_absolute_difference_as_percent_of_the_mean_size": 3.3, "mean_absolute_difference_in_changes_between_members_as_percent_of_their_mean_size": 10.0}, "LDA against r²SCAN+rVV10": {"on_each_member's_sign": {"agree": 4, "disagree": 0}, "on_each_pair's_order": {"agree": 6, "disagree": 0}, "mean_difference": 0.575, "mean_absolute_difference_as_percent_of_the_mean_size": 9.0, "mean_absolute_difference_in_changes_between_members_as_percent_of_their_mean_size": 28.5}, "HSE06 against r²SCAN+rVV10": {"on_each_member's_sign": {"agree": 4, "disagree": 0}, "on_each_pair's_order": {"agree": 6, "disagree": 0}, "mean_difference": -4.18, "mean_absolute_difference_as_percent_of_the_mean_size": 11.0, "mean_absolute_difference_in_changes_between_members_as_percent_of_their_mean_size": 6.3}}}, {"quantity": "the barrier to uniform reversal across the cation planes, in meV per formula unit", "methods_and_checks": ["DFT, from structures that the learned potential PET-MAD proposed. Each semilocal functional has its own relaxations, and any other method is a single point on those of r²SCAN+rVV10. A barrier is its top over the starting state, so it leaves out the larger climb from any lower structure on the way. Barriers have no measured values. The nearest checks against measurements follow, for r²SCAN+rVV10. The steepest slope of a uniform reversal's energy against its polarisation, on the route where it's least, against the coercive fields along c of (111) HfO2 films with Ce, Y or Zr: 7.7 times as large on 5 values (mark 50%). This missed our marks. Films switch by nuclei and moving walls."], "members": [{"member": "n = 0 (Hf16Zr16O64)", "r²SCAN+rVV10": 148.2, "r²SCAN": 161.8, "PBEsol": 152.4, "LDA": 148.3, "HSE06": 181.5}, {"member": "n = 1 (Zr16Hf15GeO64)", "r²SCAN+rVV10": 150.2, "r²SCAN": 165.5, "PBEsol": 152.5, "LDA": 146.7, "HSE06": 185.7}, {"member": "n = 2 (Hf15Zr15Ge2O64)", "r²SCAN+rVV10": 158.5, "r²SCAN": 176.3, "PBEsol": 157.6, "LDA": 149.8, "HSE06": 196.4}, {"member": "n = 3 (Zr15Hf14Ge3O64)", "r²SCAN+rVV10": 175.3, "r²SCAN": 193.9, "PBEsol": 170.1, "LDA": 161.5, "HSE06": 214.2}, {"member": "n = 6 (Hf13Zr13Ge6O64)", "note": "The polar phase isn't kept in r²SCAN. Its own record lists a doubt. The cell that is listed as the polar phase is strongly distorted, and lies 26% of the way to the monoclinic phase.", "PBEsol": 181.9, "LDA": 168.4, "HSE06": 240.0}, {"member": "n = 8 (Hf12Zr12Ge8O64)", "note": "No value, as the polar phase relaxed to a structure nearer to the tetragonal phase."}, {"member": "n = 12 (Ge12Hf10Zr10O64)", "note": "No value, as the polar phase relaxed to a structure nearer to the Pbcn phase."}]}, {"quantity": "the barrier on the lowest free path found, in meV per formula unit", "methods_and_checks": ["DFT, from structures that the learned potential PET-MAD proposed. Each semilocal functional has its own relaxations, and any other method is a single point on those of r²SCAN+rVV10. A barrier is its top over the starting state, so it leaves out the larger climb from any lower structure on the way. On a free path the rows of atoms needn't reverse in step, so its barrier depends on the cell's size. The main method is r²SCAN+rVV10. The other methods have only the saddle that is highest in the main one. Barriers have no measured values. The nearest checks against measurements follow, for r²SCAN+rVV10. The steepest slope of a uniform reversal's energy against its polarisation, on the route where it's least, against the coercive fields along c of (111) HfO2 films with Ce, Y or Zr: 7.7 times as large on 5 values (mark 50%). This missed our marks. Films switch by nuclei and moving walls."], "members": [{"member": "n = 0 (Hf16Zr16O64)", "r²SCAN+rVV10": 56.8, "r²SCAN": 61.4, "PBEsol": 56.3, "LDA": 55.9}, {"member": "n = 1 (Zr16Hf15GeO64)", "r²SCAN+rVV10": 32.5, "r²SCAN": 31.3, "PBEsol": 33.0, "LDA": 31.0, "HSE06": 29.3}, {"member": "n = 2 (Hf15Zr15Ge2O64)", "note": "Its own record lists a doubt. r²SCAN+rVV10 found no saddle near the free path's top, which was only relaxed across PET-MAD's path, and wasn't relaxed in other functionals. The free path's top lies at 0.85 eV a cell in PET-MAD and 0.50 in r²SCAN+rVV10, where an atom has moved 0.74 Å from the path. So the search is a poor guide here, and it wasn't tested that this saddle still joins the two states.", "r²SCAN+rVV10": 15.5, "HSE06": 12.7}, {"member": "n = 3 (Zr15Hf14Ge3O64)", "note": "No value, for a reason that its own record gives."}, {"member": "n = 6 (Hf13Zr13Ge6O64)", "note": "The polar phase isn't kept in r²SCAN. Not every route had a reversed state to search towards. Its own record lists a doubt. The cell that is listed as the polar phase is strongly distorted, and lies 26% of the way to the monoclinic phase.", "PBEsol": 105.4, "LDA": 100.9, "HSE06": 127.1}, {"member": "n = 8 (Hf12Zr12Ge8O64)", "note": "No value, as the polar phase relaxed to a structure nearer to the tetragonal phase."}, {"member": "n = 12 (Ge12Hf10Zr10O64)", "note": "No value, as the polar phase relaxed to a structure nearer to the Pbcn phase."}]}, {"quantity": "the polarisation that reverses by the tetragonal structure, in μC/cm²", "methods_and_checks": ["DFT, from structures that the learned potential PET-MAD proposed. Each semilocal functional has its own relaxations, and any other method is a single point on those of r²SCAN+rVV10. The nearest checks against measurements follow, for r²SCAN+rVV10. The polarisation by the tetragonal route, against spontaneous ones inferred from Y-doped HfO2 films: 12% off on 3 values (mark 20%). This met our marks. That polarisation, against √3 times the remanent one of (111) HfO2 films with Ce, Y or Zr: 2.1 times as large on 5 values (mark 20%); the changes are 46% off; 2 of 2 go the right way. This missed our marks. A remanent value counts only the part of a film that is polar and switches."], "members": [{"member": "n = 0 (Hf16Zr16O64)", "r²SCAN+rVV10": 53.8, "r²SCAN": 52.0, "PBEsol": 54.5, "LDA": 56.7}, {"member": "n = 1 (Zr16Hf15GeO64)", "r²SCAN+rVV10": 49.7, "r²SCAN": 47.5, "PBEsol": 50.5, "LDA": 53.1}, {"member": "n = 2 (Hf15Zr15Ge2O64)", "r²SCAN+rVV10": 44.9, "r²SCAN": 42.0, "PBEsol": 46.1, "LDA": 49.1}, {"member": "n = 3 (Zr15Hf14Ge3O64)", "r²SCAN+rVV10": 39.8, "r²SCAN": 36.8, "PBEsol": 41.7, "LDA": 44.9}, {"member": "n = 6 (Hf13Zr13Ge6O64)", "note": "No value, as the reversed state relaxed to a structure nearer to the tetragonal phase."}, {"member": "n = 8 (Hf12Zr12Ge8O64)", "note": "No value, as the polar phase relaxed to a structure nearer to the tetragonal phase."}, {"member": "n = 12 (Ge12Hf10Zr10O64)", "note": "No value, as the polar phase relaxed to a structure nearer to the Pbcn phase."}], "agreement": {"margin": 0.3, "all methods": {"on_each_member's_sign": {"agree": 4, "disagree": 0}, "on_each_pair's_order": {"agree": 6, "disagree": 0}}, "r²SCAN against r²SCAN+rVV10": {"on_each_member's_sign": {"agree": 4, "disagree": 0}, "on_each_pair's_order": {"agree": 6, "disagree": 0}, "mean_difference": -2.47, "mean_absolute_difference_as_percent_of_the_mean_size": 5.3, "mean_absolute_difference_in_changes_between_members_as_percent_of_their_mean_size": 9.2}, "PBEsol against r²SCAN+rVV10": {"on_each_member's_sign": {"agree": 4, "disagree": 0}, "on_each_pair's_order": {"agree": 6, "disagree": 0}, "mean_difference": 1.15, "mean_absolute_difference_as_percent_of_the_mean_size": 2.4, "mean_absolute_difference_in_changes_between_members_as_percent_of_their_mean_size": 8.5}, "LDA against r²SCAN+rVV10": {"on_each_member's_sign": {"agree": 4, "disagree": 0}, "on_each_pair's_order": {"agree": 6, "disagree": 0}, "mean_difference": 3.9, "mean_absolute_difference_as_percent_of_the_mean_size": 8.3, "mean_absolute_difference_in_changes_between_members_as_percent_of_their_mean_size": 15.8}}}, {"quantity": "the polarisation that reverses across the cation planes, in μC/cm²", "methods_and_checks": ["DFT, from structures that the learned potential PET-MAD proposed. Each semilocal functional has its own relaxations, and any other method is a single point on those of r²SCAN+rVV10. The nearest checks against measurements follow, for r²SCAN+rVV10. The polarisation by the tetragonal route, against spontaneous ones inferred from Y-doped HfO2 films: 12% off on 3 values (mark 20%). This met our marks. That polarisation, against √3 times the remanent one of (111) HfO2 films with Ce, Y or Zr: 2.1 times as large on 5 values (mark 20%); the changes are 46% off; 2 of 2 go the right way. This missed our marks. A remanent value counts only the part of a film that is polar and switches."], "members": [{"member": "n = 0 (Hf16Zr16O64)", "r²SCAN+rVV10": 67.3, "r²SCAN": 68.5, "PBEsol": 67.0, "LDA": 66.7}, {"member": "n = 1 (Zr16Hf15GeO64)", "r²SCAN+rVV10": 71.5, "r²SCAN": 73.0, "PBEsol": 71.0, "LDA": 70.4}, {"member": "n = 2 (Hf15Zr15Ge2O64)", "r²SCAN+rVV10": 77.2, "r²SCAN": 79.2, "PBEsol": 76.0, "LDA": 75.1}, {"member": "n = 3 (Zr15Hf14Ge3O64)", "r²SCAN+rVV10": 82.5, "r²SCAN": 84.6, "PBEsol": 81.0, "LDA": 80.2}, {"member": "n = 6 (Hf13Zr13Ge6O64)", "note": "The polar phase isn't kept in r²SCAN. Its own record lists a doubt. The cell that is listed as the polar phase is strongly distorted, and lies 26% of the way to the monoclinic phase.", "LDA": 93.6}, {"member": "n = 8 (Hf12Zr12Ge8O64)", "note": "No value, as the polar phase relaxed to a structure nearer to the tetragonal phase."}, {"member": "n = 12 (Ge12Hf10Zr10O64)", "note": "No value, as the polar phase relaxed to a structure nearer to the Pbcn phase."}]}]}